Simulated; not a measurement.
{"formula": "Fr2RbBiCl6", "space_group": "P2_1/c", "property": "electric field gradients and quadrupole couplings", "method": {"name": "r²SCAN+rVV10", "program": "dft", "known_error": "In our tests on 74 crystals, 83 quadrupole couplings of various elements lay typically 10% from the measured ones, and within 25% four times in five, though small ones can be far off."}, "notes": ["The gradients are for atoms at rest. Vzz is the tensor's principal value of largest size. A coupling is the size of eQVzz/h, for the isotope's tabulated quadrupole moment Q (Stone, IAEA, INDC(NDS)-0833, 2021, and for Bi arXiv:2503.19488). A site's number counts its element's sites in the structure's order. The gradients are calculated with harder PAW data than usual, which can change the gradients at elements other than Bi by about a tenth.", "Spin–orbit coupling is left out, which can move the gradients at and beside Bi. In our tests it moved some heavy elements' by next to nothing, and Bi's in Bi₂Se₃ by over half.", "The remaining notes are on the crystal's structure and ground state.", "Nearly all the compounds of Fr from which the hull is built are copies of like elements' compounds, so a missing competing phase is likelier than usual.", "Without spin–orbit coupling, the gap in r²SCAN+rVV10 of a compound of Pb, Bi or Po can be far wider than the real one, as it is in PbTe and Bi₂Te₃.", "With spin–orbit coupling a gap in r²SCAN+rVV10 is usually too narrow, so it needn't be nearer the real one than the gap without."], "caution": "Some of these results are doubtful; see the notes after them.", "structure": {"cell": {"a": 7.75, "b": 8.295, "c": 13.899, "beta": 124.14}, "sites": [["Fr", "4e", 0.2731, 0.0636, 0.7516], ["Rb", "2a", 0, 0, 0], ["Bi", "2d", 0.5, 0, 0.5], ["Cl", "4e", 0.2038, 0.0122, 0.2686], ["Cl", "4e", 0.241, 0.6754, 0.0322], ["Cl", "4e", 0.3609, 0.2206, 0.035]], "relaxed_in": "r²SCAN+rVV10", "starting_structure": "a guess, made by putting other elements into another crystal's structure, with its cell estimated from like compounds, by learned potentials and a fit to DFT's volumes"}, "values": {"sites": {"Fr": {"Vzz_1e21_V_per_m2": 6.8, "asymmetry": 0.92}, "Rb": {"Vzz_1e21_V_per_m2": -1.08, "asymmetry": 0.78, "isotope": "87Rb", "quadrupole_coupling_size_MHz": 3.5, "highest_NQR_line_MHz": 1.92}, "Bi": {"Vzz_1e21_V_per_m2": 1.39, "asymmetry": 1.0, "isotope": "209Bi", "quadrupole_coupling_size_MHz": 14.2, "highest_NQR_line_MHz": 2.16}, "Cl1": {"Vzz_1e21_V_per_m2": 8.48, "asymmetry": 0.09, "isotope": "35Cl", "quadrupole_coupling_size_MHz": 16.8, "highest_NQR_line_MHz": 8.39}, "Cl2": {"Vzz_1e21_V_per_m2": 8.53, "asymmetry": 0.12, "isotope": "35Cl", "quadrupole_coupling_size_MHz": 16.8, "highest_NQR_line_MHz": 8.44}, "Cl3": {"Vzz_1e21_V_per_m2": 8.75, "asymmetry": 0.15, "isotope": "35Cl", "quadrupole_coupling_size_MHz": 17.3, "highest_NQR_line_MHz": 8.67}}}, "ground_state": {"method": "r²SCAN+rVV10", "program": "dft", "energy_above_hull_meV_per_atom": 13, "magnetic_order": "none"}, "notes_on_the_results": {"notes": ["By Löwdin's projections, Bi's p orbital along the axis of Vzz holds 0.60 electrons, and the two across it 0.61 each on average. These counts move charge from anions to cations, so they compare only between sites with like neighbours, and to about 0.03 electron. In our tests an imbalance of under 0.2 electron followed the gradient poorly.", "Where the asymmetry is near 1, Vzz's sign and axis say little."]}, "run_times": {"this_property": ["r²SCAN+rVV10 single point with electric field gradients (20 atoms, 60 k-points, 800 eV cutoff): 80 s on 16 vCPUs (Intel Xeon).", "r²SCAN+rVV10 single point (20 atoms, 60 k-points): 35 s on 16 vCPUs (Intel Xeon).", "Together these used 31 vCPU-minutes."]}}